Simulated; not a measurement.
{"formula": "Sr3In8", "space_group": "Immm", "property": "Bader charges", "method": {"name": "r²SCAN, with Bader's analysis of the density", "program": "our DFT code", "known_error": "In our tests on over 100 crystals, our DFT code's and VASP's mean charges of an element differed by 0.01 e in the median, and by about 0.3 e at most, in perchlorates, where our DFT code's match a calculation with all the electrons."}, "notes": ["Sites are numbered by element in the order of the structure's list, and are given only where an element's atoms differ by 0.05 e or more.", "A Bader charge is not an oxidation state: in a salt it's usually smaller, and in an alloy it also counts how the atoms share the space.", "Our own script averages the atoms' charges, and gives any maximum of the density on a bond between two like atoms of a non-metal or metalloid to those atoms.", "Electrons between the atoms, as in an electride, count as an atom's unless the density has a maximum there."], "values": {"mean_charges_e": {"Sr": 1.4, "In": -0.53}, "charges_of_unlike_sites_e": {"In1": -0.24, "In2": -0.66, "In3": -0.7, "In4": -0.5}, "mean_basin_volumes_Å3": {"Sr": 22.6, "In": 33.8}}, "structure": {"cell": {"a": 4.785, "b": 4.868, "c": 29.049}, "sites": [["Sr", "2a", 0, 0, 0], ["Sr", "4j", 0.5, 0, 0.3542], ["In", "4i", 0, 0, 0.2507], ["In", "4i", 0, 0, 0.4519], ["In", "4j", 0.5, 0, 0.0945], ["In", "4j", 0.5, 0, 0.1907]], "relaxed_in": "r²SCAN", "starting_structure": "a calculated one from the Open Quantum Materials Database"}, "ground_state": {"method": "r²SCAN", "program": "our DFT code", "energy_above_hull_meV_per_atom": 36, "magnetic_order": "none"}, "run_times": {"this_property": ["Our DFT code, r²SCAN single point with Bader charges (11 atoms, 256 k-points): 47 s on 4 vCPUs (AMD EPYC)."]}}